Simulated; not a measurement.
{"formula": "Fe3InSn5", "space_group": "P6/mmm", "property": "relaxed structure and formation energy", "method": {"name": "r²SCAN", "program": "dft", "known_error": "On magnetic metals in our tests, it missed measured formation enthalpies by 0.08 eV per atom and volumes by 2% on average. Its competing phases and elements may have used any of our builds. Put on one zero, their energies agreed within 0.13 meV per atom in nine of ten, but about one magnetic run in fifty ended in another state."}, "notes": ["A learned potential took the relaxation's first steps, and DFT finished it. No distortion of lower symmetry was looked for, except any that an order of spins or orbitals brings, so the crystal may be unstable against one.", "The values with spin–orbit coupling rest on a further run, with no atom moved and the spins started along c. All the others leave it out.", "The hull is built from a list of measured and predicted phases of these elements, in the same method. Most of those were relaxed by a learned potential and then loosely by DFT, which in a few left the potential's cell as it was.", "In our tests the cohesive energies of 22 transition metals missed by 0.4 eV per atom on average, and a compound carries its elements' errors in proportion.", "The states at the Fermi level are averaged over about 0.1 eV.", "A label such as Sn1 counts that element's sites, in the structure's order.", "Our list of phases has no other structure of this formula, so none was compared.", "r²SCAN puts the magnetic metals Cr, Fe and Co too low in energy beside many of their compounds, so one that has been made can seem unstable, most of all where that element is among its competing phases. In our tests, the formation energies of CoSb, Co₂P, Zr₂Co, HfCo₂, FeGe, FeSi and Cr₃Si lay about 0.1 to 0.2 eV per atom above measured ones, but those of Pt's alloys with Cr or Fe (CrPt₃, FePt, FePt₃ and Fe₃Pt) lay about as far below. r²SCAN puts grey tin, the reference for Sn, about 0.1 eV per atom too far below white tin, the metal (against the real difference in Mehl et al., arXiv:2010.07168). So a metal's formation energy can be about 0.1 eV too high for each Sn atom, as our fit to measured intermetallics also finds, with a wide scatter. That changes its energy above the hull only where elemental Sn is a competing phase.", "r²SCAN can give a metal moments that are too large, or that the real one lacks, and can choose the wrong order."], "values": {"formation_energy_eV_per_atom": 0.128, "energy_above_hull_meV_per_atom": 128, "cohesive_energy_eV_per_atom": 3.5, "band_gap_eV": 0.0, "states_at_fermi_level_per_eV_per_atom": 0.36, "unenhanced_sommerfeld_coefficient_mJ_per_K2_per_mol_of_atoms": 0.85, "density_g_per_cm3": 7.21, "volume_Å3_per_atom": 22.41, "magnetic_order": "ferromagnetic", "kind_of_order_is_decided_in_this_method": true, "net_moment_μB_per_formula_unit": 7.47, "formation_energy_with_spin_orbit_eV_per_atom": 0.131, "band_gap_with_spin_orbit_eV": 0.0, "states_at_fermi_level_with_spin_orbit_per_eV_per_atom": 0.39, "dimensions_of_bonding": 3, "is_polar": false, "nearest_neighbours_Å": {"Fe–Fe": 2.61, "Fe–Sn": 2.61, "In–Sn": 3.57}, "neighbours": {"Fe": "4 Fe at 2.61 Å and 6 Sn (2 at 2.61 and 4 at 2.79 Å)", "In": "12 Sn at 3.57 Å", "Sn1": "6 Fe at 2.61 Å", "Sn2": "3 Fe at 2.79 Å, 3 Sn at 3.02 Å and 3 In at 3.57 Å"}, "lowest_mixture_of_other_formulas": [{"formula": "Sn", "share_of_atoms": 0.556}, {"formula": "Fe", "share_of_atoms": 0.333}, {"formula": "In", "share_of_atoms": 0.111}], "energy_above_that_mixture_meV_per_atom": 128}, "structure": {"cell": {"a": 5.23, "c": 8.516}, "sites": [["Fe", "3f", 0.5, 0, 0], ["In", "1b", 0, 0, 0.5], ["Sn", "1a", 0, 0, 0], ["Sn", "4h", "1/3", "2/3", 0.2758]], "relaxed_in": "r²SCAN", "before_relaxation": {"source": "a calculated one from the Open Quantum Materials Database", "space_group": "P6/mmm", "cell": {"a": 5.223, "c": 8.175}, "sites": [["Fe", "3f", 0.5, 0, 0], ["In", "1b", 0, 0, 0.5], ["Sn", "1a", 0, 0, 0], ["Sn", "4h", "1/3", "2/3", 0.2838]]}}, "notes_on_the_results": {"notes": ["The formation energy is relative to ferromagnetic bcc Fe, tetragonal In and grey Sn."]}, "run_times": {"relaxation_and_ground_state": ["The learned potential PET-OMat, first guess at the structure, which DFT may not use (9 atoms): 10 s on 4 vCPUs (AMD EPYC).", "r²SCAN single point, 6 runs: from 8 s (9 atoms, 196 k-points, light settings) to 23 s (9 atoms, 196 k-points, spin-polarised, light settings) on 4 vCPUs (AMD EPYC), summing to 81 s.", "r²SCAN single point, 2 runs (18 atoms, 96 k-points, spin-polarised, light settings): 11 to 14 s each on 16 vCPUs (AMD EPYC).", "r²SCAN relaxation, 6 runs (spin-polarised): from 13 s (9 atoms, 245 k-points, 6 steps) to 40 s (9 atoms, 245 k-points, 10 steps) on 16 vCPUs (AMD EPYC), summing to 2.0 min.", "r²SCAN single point with band energies (9 atoms, 600 k-points, bands at 125 k-points, spin-polarised): 15 s on 16 vCPUs (Intel Xeon).", "r²SCAN single point with density of states (9 atoms, 144 k-points, 1,152-point k-mesh for the density of states, spin-polarised): 16 s on 16 vCPUs (AMD EPYC).", "r²SCAN+SOC single point with density of states (9 atoms, 144 k-points, 1,152-point k-mesh for the density of states): 27 s on 16 vCPUs (AMD EPYC).", "Together these used 61 vCPU-minutes."]}}